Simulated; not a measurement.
{"formula": "ScCo4Sb2", "space_group": "P4_2/mnm", "property": "relaxed structure and formation energy", "method": {"name": "r²SCAN", "program": "dft", "known_error": "On magnetic metals in our tests, it missed measured formation enthalpies by 0.08 eV per atom and volumes by 2% on average. Its competing phases and elements may have used any of our builds. Put on one zero, their energies agreed within 0.13 meV per atom in nine of ten, but about one magnetic run in fifty ended in another state."}, "notes": ["The values with spin–orbit coupling rest on a further run, with no atom moved and the spins started along c. All the others leave it out.", "The hull is built from a list of measured and predicted phases of these elements, in the same method. Most of those were relaxed by a learned potential and then loosely by DFT, which in a few left the potential's cell as it was.", "In our tests the cohesive energies of 22 transition metals missed by 0.4 eV per atom on average, and a compound carries its elements' errors in proportion.", "The states at the Fermi level are averaged over about 0.1 eV.", "The formation energy is relative to hcp Sc (ferromagnetic in r²SCAN, unlike the real metal; the moments lower that metal by about 40 meV per Sc atom), ferromagnetic fcc Co (lower in r²SCAN than its usual form) and rhombohedral Sb.", "Our list of phases has no other structure of this formula, so none was compared.", "r²SCAN puts the magnetic metals Cr, Fe and Co too low in energy beside many of their compounds, so one that has been made can seem unstable, most of all where that element is among its competing phases. In our tests, the formation energies of CoSb, Co₂P, Zr₂Co, HfCo₂, FeGe, FeSi and Cr₃Si lay about 0.1 to 0.2 eV per atom above measured ones, but those of Pt's alloys with Cr or Fe (CrPt₃, FePt, FePt₃ and Fe₃Pt) lay about as far below.", "r²SCAN can give a metal moments that are too large, or that the real one lacks, and can choose the wrong order."], "values": {"formation_energy_eV_per_atom": -0.138, "energy_above_hull_meV_per_atom": 209, "cohesive_energy_eV_per_atom": 4.14, "band_gap_eV": 0.0, "states_at_fermi_level_per_eV_per_atom": 0.5, "unenhanced_sommerfeld_coefficient_mJ_per_K2_per_mol_of_atoms": 1.18, "density_g_per_cm3": 7.94, "volume_Å3_per_atom": 15.66, "magnetic_order": "ferromagnetic", "kind_of_order_is_decided_in_this_method": true, "net_moment_μB_per_formula_unit": 6.18, "formation_energy_with_spin_orbit_eV_per_atom": -0.136, "band_gap_with_spin_orbit_eV": 0.0, "states_at_fermi_level_with_spin_orbit_per_eV_per_atom": 0.51, "dimensions_of_bonding": 3, "is_polar": false, "nearest_neighbours_Å": {"Co–Co": 2.38, "Co–Sb": 2.54, "Sc–Sb": 2.98}, "neighbours": {"Sc": "6 Sb (2 at 2.98 and 4 at 3.00 Å) and 12 Co (4 at 3.08 and 8 at 3.47 Å)", "Co": "6 Co (1 at 2.38, 4 at 2.65 and 1 at 2.81 Å), 3 Sb (1 at 2.54 and 2 at 2.55 Å) and 3 Sc (1 at 3.08 and 2 at 3.47 Å) [1 more Sb at 3.17 Å]", "Sb": "6 Co (2 at 2.54 and 4 at 2.55 Å) and 3 Sc (1 at 2.98 and 2 at 3.00 Å)"}, "lowest_mixture_of_other_formulas": [{"formula": "Co", "share_of_atoms": 0.524}, {"formula": "ScSb", "space_group": "Fm-3m", "share_of_atoms": 0.286, "formation_energy_eV_per_atom": -1.121, "structure_is_from": "the Materials Project"}, {"formula": "CoSb3", "space_group": "Im-3", "share_of_atoms": 0.191, "formation_energy_eV_per_atom": -0.142, "structure_is_from": "the Materials Project"}], "energy_above_that_mixture_meV_per_atom": 209}, "structure": {"cell": {"a": 7.309, "c": 4.104}, "sites": [["Sc", "2a", 0, 0, 0], ["Co", "8i", 0.1299, 0.5984, 0], ["Sb", "4f", 0.2885, 0.2885, 0]], "relaxed_in": "r²SCAN", "before_relaxation": {"source": "a guess, made by putting other elements into a structure that a learned potential had relaxed, and scaling its cell", "space_group": "P4_2/mnm", "cell": {"a": 7.469, "c": 3.879}, "sites": [["Sc", "2a", 0, 0, 0], ["Co", "8i", 0.1517, 0.5834, 0], ["Sb", "4f", 0.2797, 0.2797, 0]]}}, "notes_on_the_results": {"notes": ["DFT reaches this structure both by itself and after a learned potential has taken the relaxation's first steps. No distortion of lower symmetry was looked for, except any that an order of spins or orbitals brings, so the crystal may be unstable against one."]}, "run_times": {"relaxation_and_ground_state": ["The learned potential PET-OMat, first guess at the structure, which DFT may not use (14 atoms): 7 s on 4 vCPUs (AMD EPYC).", "r²SCAN single point, 5 runs: from 22 s (14 atoms, 48 k-points, spin-polarised) to 69 s (28 atoms, 24 k-points, spin-polarised) on 4 vCPUs (Intel Xeon), summing to 2.8 min.", "r²SCAN single point, 19 runs (spin-polarised): from 16 s (14 atoms, 192 k-points, light settings) to 79 s (28 atoms, 96 k-points, light settings) on 16 vCPUs, summing to 13 min.", "r²SCAN relaxation, 6 runs (spin-polarised): from 18 s (14 atoms, 72 k-points, 5 steps) to 96 s (28 atoms, 90 k-points, 4 steps) on 16 vCPUs, summing to 5.6 min.", "r²SCAN single point with band energies (14 atoms, 384 k-points, bands at 128 k-points, spin-polarised): 20 s on 16 vCPUs (AMD EPYC).", "r²SCAN single point with density of states (14 atoms, 108 k-points, 864-point k-mesh for the density of states, spin-polarised): 21 s on 16 vCPUs (Intel Xeon).", "r²SCAN+SOC single point with density of states (14 atoms, 108 k-points, 864-point k-mesh for the density of states): 36 s on 16 vCPUs (AMD EPYC).", "Together these used 5.4 vCPU-hours."]}}